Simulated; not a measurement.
{"formula": "LaPt", "space_group": "Cmcm", "property": "relaxed structure and ground state", "method": {"name": "r²SCAN", "program": "ABINIT 10.8.3", "in_general": "The crystal is relaxed with density functional theory in ABINIT, a plane-wave PAW code, using r²SCAN, a meta-GGA functional, with spin. DFT starts from a learned potential's guess (PET-MAD or PET-OMat) where that lies near the starting structure, and from the starting structure too where the guess goes far. A few collinear magnetic orders are tried wherever a moment survives, and the relaxation keeps the starting symmetry unless such an order lowers it. All this is at 0 K, for perfectly ordered crystals, without zero-point energy, spin–orbit coupling, a Hubbard U or long-range dispersion forces. ABINIT's PAW files are the JTH set, which was made with PBE."}, "structure": {"cell": {"a": 3.992, "b": 11.156, "c": 4.557}, "sites": [["La", "4c", 0, 0.1353, 0.25], ["Pt", "4c", 0, 0.4083, 0.25]], "relaxed_in": "r²SCAN", "starting_structure": "a calculated one from the Materials Project", "before_relaxation": {"space_group": "Cmcm", "cell": {"a": 3.985, "b": 11.166, "c": 4.546}, "sites": [["La", "4c", 0, 0.1356, 0.25], ["Pt", "4c", 0, 0.4088, 0.25]]}}, "values": {"volume_Å3_per_atom": 25.37, "density_g_per_cm3": 10.93, "formation_energy_eV_per_atom": -1.275, "band_gap_eV": 0.0, "magnetic_order": "none"}, "notes_on_the_results": {"notes": ["Relaxed LaPt: space group Cmcm, 4 atoms in the primitive cell, 25.37 Å³ per atom, 10.93 g/cm³", "Neighbours: La has 7 Pt (1 at 3.05, 4 at 3.07 and 2 at 3.22 Å) and 8 La (2 at 3.78, 4 at 3.97 and 2 at 3.99 Å). Pt has 7 La (1 at 3.05, 4 at 3.07 and 2 at 3.22 Å) and 2 Pt at 3.06 Å.", "Formation energy: −1.275 eV per atom, from double hcp La (space group P6_3/mmc) and fcc Pt (space group Fm-3m).", "Magnetism: no moments. No lower state came from starting with parallel or opposed spins.", "Band gap (r²SCAN): none, so it is a metal. The density of states at the Fermi level, averaged over about 0.1 eV, is 0.73 per eV per atom."]}, "run_times": {"this_calculation": ["ABINIT, r²SCAN single point, 9 runs (light settings): from 78 s (4 atoms, 48 k-points, spin-polarised) to 6.2 min (8 atoms, 120 k-points, spin-polarised) on 16 vCPUs, summing to 30 min.", "The learned potential PET-OMat, finite-difference Hessian to precondition DFT's relaxation, 2 runs (4 atoms): 8 s each on 4 vCPUs (Intel Xeon).", "ABINIT, r²SCAN relaxation, 2 runs (4 atoms): 4.6 min (200 k-points, 4 steps) and 15 min (1,050 k-points, 5 steps) on 16 vCPUs.", "ABINIT, r²SCAN single point with band energies (4 atoms, 480 k-points, bands at 214 k-points): 3.7 min on 16 vCPUs (Intel Xeon).", "Together these used 14 vCPU-hours."]}}